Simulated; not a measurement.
{"series": "Gd on Zn's site in different crystals", "what_changes": "the host, in order of its band gap", "about": "These values are gathered from the members' own records, and the series may have further members that aren't given here. A pair of members is compared in the methods that have both. The methods disagree on it if two put it in opposite orders, each by more than any stated margin, and it's otherwise too close to tell if one is within that margin. Signs are counted likewise. A percentage is null where the mean size is within the margin. Agreement between methods doesn't show that they're right.", "quantities": [{"quantity": "the donor level, at which it stops being positive, in eV below the conduction-band bottom", "methods_and_checks": ["Each member is one guest atom in a supercell at one k-point, corrected for the cell's size, and usually by a larger cell in r²SCAN, which in narrow gaps has four. With VASP its structures were searched for in PBEsol and relaxed in r²SCAN, with rVV10 where that is named. The hybrids HSE06 and DD-RSH-CAM, in our DFT code, start mainly from those and from each other's, and r²SCAN's levels are set against HSE06's band edges, so the three aren't independent. Spin–orbit coupling is left out. Where an element has several sites, members may be on different ones. A value that isn't settled is left out, and the members' own records have further doubts. On 104 measured levels r²SCAN was 14% of the gap off on average, which passed our mark. It missed on 3d metals on a site and in Ge. On 105 measured levels HSE06 was 13% of the gap off on average, which passed our mark. It missed on 3d metals on a site, on interstitials and in Ge. On 98 measured levels DD-RSH-CAM was 16% of the gap off on average, which passed our mark. It missed on 3d metals on a site, on interstitials, in Ge, on single acceptors, on interstitial hydrogen and on 3d metals. The tests of the method as it's run here weren't blind: the calculation, and our rules for which values count, were refined after results on those cases had been seen, though nothing was fitted to them. In earlier blind tests against measurement, all three passed our mark on hydrogen and missed it on single donors, and r²SCAN passed it on 3d metals and missed it on single acceptors. A level in the gap is never negative, so the tally of signs says nothing here."], "members": [{"member": "ZnInGaO4 (R3m)", "note": "A hydrogen-like model gives it in each method. Its 4f electrons are held in the core.", "r²SCAN": 0.03, "HSE06": 0.03, "DD-RSH-CAM": 0.03}, {"member": "ZnTe (F-43m)", "note": "It rests on a trapped carrier's orbital in r²SCAN+rVV10. Its 4f electrons are held in the core.", "r²SCAN+rVV10": 0.53, "HSE06": 0.41, "DD-RSH-CAM": 0.66}, {"member": "ZnSe (F-43m)", "note": "A hydrogen-like model gives it in each method. Its 4f electrons are held in the core.", "r²SCAN": 0.02, "HSE06": 0.02, "DD-RSH-CAM": 0.02}, {"member": "MgZn7Se8 (F-43m)", "note": "A hydrogen-like model gives it in each method. Its 4f electrons are held in the core.", "r²SCAN": 0.02, "HSE06": 0.02, "DD-RSH-CAM": 0.02}, {"member": "Zn2SnO4 (P4_122)", "note": "A hydrogen-like model gives it in each method. Its 4f electrons are held in the core.", "r²SCAN": 0.03, "HSE06": 0.03, "DD-RSH-CAM": 0.03}, {"member": "MgZn3Se4 (P-43m)", "note": "A hydrogen-like model gives it in each method. Its 4f electrons are held in the core.", "r²SCAN": 0.03, "HSE06": 0.03, "DD-RSH-CAM": 0.03}, {"member": "Zn4SeS3 (P-43m)", "note": "It is (+1/−1) in r²SCAN and DD-RSH-CAM. A hydrogen-like model gives it in HSE06. Its 4f electrons are held in the core.", "r²SCAN": 0.06, "HSE06": 0.03, "DD-RSH-CAM": 0.2}, {"member": "MgZnSe2 (P-4m2)", "note": "It is (+1/−1) in DD-RSH-CAM. A hydrogen-like model gives it in r²SCAN+rVV10 and HSE06. Its 4f electrons are held in the core.", "r²SCAN+rVV10": 0.04, "HSE06": 0.04, "DD-RSH-CAM": 0.15}, {"member": "MgZnO2 (Pmc2_1)", "note": "A hydrogen-like model gives it in each method. Its 4f electrons are held in the core.", "r²SCAN": 0.08, "HSE06": 0.08, "DD-RSH-CAM": 0.08}, {"member": "ZnS (F-43m)", "note": "A hydrogen-like model gives it in r²SCAN and HSE06. Its 4f electrons are held in the core.", "r²SCAN": 0.04, "HSE06": 0.04, "DD-RSH-CAM": 0.07}], "agreement": {"margin": 0.05, "all methods": {"on_each_member's_sign": {"agree": 2, "disagree": 0, "too_close_to_tell": 8}, "on_each_pair's_order": {"agree": 11, "disagree": 0, "too_close_to_tell": 34}}, "DD-RSH-CAM against HSE06": {"on_each_member's_sign": {"agree": 2, "disagree": 0, "too_close_to_tell": 8}, "on_each_pair's_order": {"agree": 11, "disagree": 0, "too_close_to_tell": 34}, "mean_difference": 0.056, "mean_absolute_difference_as_percent_of_the_mean_size": 76.7, "mean_absolute_difference_in_changes_between_members_as_percent_of_their_mean_size": 101.7}, "r²SCAN against HSE06": {"on_each_member's_sign": {"agree": 1, "disagree": 0, "too_close_to_tell": 7}, "on_each_pair's_order": {"agree": 2, "disagree": 0, "too_close_to_tell": 26}, "mean_difference": 0.00375, "mean_absolute_difference_as_percent_of_the_mean_size": null, "mean_absolute_difference_in_changes_between_members_as_percent_of_their_mean_size": null}, "r²SCAN+rVV10 against HSE06": {"on_each_member's_sign": {"agree": 1, "disagree": 0, "too_close_to_tell": 1}, "on_each_pair's_order": {"agree": 1, "disagree": 0}, "mean_difference": 0.06, "mean_absolute_difference_as_percent_of_the_mean_size": 26.7, "mean_absolute_difference_in_changes_between_members_as_percent_of_their_mean_size": 32.4}}}, {"quantity": "the acceptor level, at which it turns negative, in eV above the valence-band top", "methods_and_checks": ["Each member is one guest atom in a supercell at one k-point, corrected for the cell's size, and usually by a larger cell in r²SCAN, which in narrow gaps has four. With VASP its structures were searched for in PBEsol and relaxed in r²SCAN, with rVV10 where that is named. The hybrids HSE06 and DD-RSH-CAM, in our DFT code, start mainly from those and from each other's, and r²SCAN's levels are set against HSE06's band edges, so the three aren't independent. Spin–orbit coupling is left out. Where an element has several sites, members may be on different ones. A value that isn't settled is left out, and the members' own records have further doubts. On 104 measured levels r²SCAN was 14% of the gap off on average, which passed our mark. It missed on 3d metals on a site and in Ge. On 105 measured levels HSE06 was 13% of the gap off on average, which passed our mark. It missed on 3d metals on a site, on interstitials and in Ge. On 98 measured levels DD-RSH-CAM was 16% of the gap off on average, which passed our mark. It missed on 3d metals on a site, on interstitials, in Ge, on single acceptors, on interstitial hydrogen and on 3d metals. The tests of the method as it's run here weren't blind: the calculation, and our rules for which values count, were refined after results on those cases had been seen, though nothing was fitted to them. In earlier blind tests against measurement, all three passed our mark on hydrogen and missed it on single donors, and r²SCAN passed it on 3d metals and missed it on single acceptors. A level in the gap is never negative, so the tally of signs says nothing here."], "members": [{"member": "ZnInGaO4 (R3m)", "note": "None is counted, though there may be one, in each method. Its 4f electrons are held in the core."}, {"member": "ZnTe (F-43m)", "note": "It isn't settled in r²SCAN+rVV10. Its 4f electrons are held in the core.", "HSE06": 2.22, "DD-RSH-CAM": 2.53}, {"member": "ZnSe (F-43m)", "note": "None was found in each method. Its 4f electrons are held in the core."}, {"member": "MgZn7Se8 (F-43m)", "note": "None was found in each method. Its 4f electrons are held in the core."}, {"member": "Zn2SnO4 (P4_122)", "note": "None is counted, though there may be one, in each method. Its 4f electrons are held in the core."}, {"member": "MgZn3Se4 (P-43m)", "note": "None was found in each method. Its 4f electrons are held in the core."}, {"member": "Zn4SeS3 (P-43m)", "note": "It is (+1/−1) in r²SCAN and DD-RSH-CAM. None was found in HSE06. Its 4f electrons are held in the core.", "r²SCAN": 2.98, "DD-RSH-CAM": 3.51}, {"member": "MgZnSe2 (P-4m2)", "note": "It is (+1/−1) in DD-RSH-CAM. None was found in r²SCAN+rVV10 and HSE06. Its 4f electrons are held in the core.", "DD-RSH-CAM": 3.6}, {"member": "MgZnO2 (Pmc2_1)", "note": "None is counted, though there may be one, in each method. Its 4f electrons are held in the core."}, {"member": "ZnS (F-43m)", "note": "None was found in r²SCAN and HSE06. Its 4f electrons are held in the core.", "DD-RSH-CAM": 4.05}]}, {"quantity": "formation energy from the elements at 0 K, with the Fermi level in mid-gap, in eV", "methods_and_checks": ["The guest comes from its element at 0 K, and any atom that it replaces returns to its own, so no compound limits their chemical potentials. The Fermi level is in the middle of HSE06's gap, and each method has its own lowest charge there. The elements have r²SCAN's structures and magnetic orders in each method, but for weak moments and moves worth under 0.05 eV, and any change that r²SCAN found in a larger supercell is added in each. Unless it's noted otherwise, the r²SCAN and rev-vdW-DF2 values are VASP's, shifted by our DFT code's difference from it on single points in r²SCAN. The HSE06 value comes from the same code and supercells as its levels, with no dispersion forces. The rev-vdW-DF2 value comes from single points in VASP on r²SCAN's structures and spins, at each charge within 0.5 eV of the lowest in r²SCAN. HSE06's and rev-vdW-DF2's formation energies haven't been checked against measurements."], "members": [{"member": "ZnInGaO4 (R3m)", "note": "The shift of VASP's values is 0.24 eV upwards. The 4f electrons of Gd are held in the core, in the metal too, which may move all these values alike by some tenths of an eV. Its 4f electrons are held in the core.", "r²SCAN": -5.07, "HSE06": -4.94, "rev-vdW-DF2": -4.75}, {"member": "ZnTe (F-43m)", "note": "The 4f electrons of Gd are held in the core, in the metal too, which may move all these values alike by some tenths of an eV. Its 4f electrons are held in the core.", "r²SCAN+rVV10": -0.71, "HSE06": -0.45, "rev-vdW-DF2": -0.49}, {"member": "ZnSe (F-43m)", "note": "The 4f electrons of Gd are held in the core, in the metal too, which may move all these values alike by some tenths of an eV. Its 4f electrons are held in the core.", "r²SCAN": -1.77, "HSE06": -1.61, "rev-vdW-DF2": -1.39}, {"member": "MgZn7Se8 (F-43m)", "note": "The 4f electrons of Gd are held in the core, in the metal too, which may move all these values alike by some tenths of an eV. Its 4f electrons are held in the core.", "r²SCAN": -1.97, "HSE06": -1.8, "rev-vdW-DF2": -1.54}, {"member": "Zn2SnO4 (P4_122)", "note": "The 4f electrons of Gd are held in the core, in the metal too, which may move all these values alike by some tenths of an eV. Its 4f electrons are held in the core.", "r²SCAN": -5.24, "HSE06": -5.1, "rev-vdW-DF2": -4.84}, {"member": "MgZn3Se4 (P-43m)", "note": "The 4f electrons of Gd are held in the core, in the metal too, which may move all these values alike by some tenths of an eV. Its 4f electrons are held in the core.", "r²SCAN": -2.01, "HSE06": -1.86, "rev-vdW-DF2": -1.61}, {"member": "Zn4SeS3 (P-43m)", "note": "The 4f electrons of Gd are held in the core, in the metal too, which may move all these values alike by some tenths of an eV. Its 4f electrons are held in the core.", "r²SCAN": -1.78, "HSE06": -1.63, "rev-vdW-DF2": -1.43}, {"member": "MgZnSe2 (P-4m2)", "note": "The 4f electrons of Gd are held in the core, in the metal too, which may move all these values alike by some tenths of an eV. Its 4f electrons are held in the core.", "r²SCAN+rVV10": -2.13, "HSE06": -1.93, "rev-vdW-DF2": -1.69}, {"member": "MgZnO2 (Pmc2_1)", "note": "The shift of VASP's values is 0.24 eV upwards. The 4f electrons of Gd are held in the core, in the metal too, which may move all these values alike by some tenths of an eV. Its 4f electrons are held in the core.", "r²SCAN": -4.32, "HSE06": -4.15, "rev-vdW-DF2": -4.04}, {"member": "ZnS (F-43m)", "note": "The 4f electrons of Gd are held in the core, in the metal too, which may move all these values alike by some tenths of an eV. Its 4f electrons are held in the core.", "r²SCAN": -1.71, "HSE06": -1.55, "rev-vdW-DF2": -1.39}], "agreement": {"margin": 0.1, "all methods": {"on_each_member's_sign": {"agree": 10, "disagree": 0}, "on_each_pair's_order": {"agree": 39, "disagree": 0, "too_close_to_tell": 6}}, "rev-vdW-DF2 against HSE06": {"on_each_member's_sign": {"agree": 10, "disagree": 0}, "on_each_pair's_order": {"agree": 39, "disagree": 0, "too_close_to_tell": 6}, "mean_difference": 0.185, "mean_absolute_difference_as_percent_of_the_mean_size": 7.7, "mean_absolute_difference_in_changes_between_members_as_percent_of_their_mean_size": 5.5}, "r²SCAN against HSE06": {"on_each_member's_sign": {"agree": 8, "disagree": 0}, "on_each_pair's_order": {"agree": 24, "disagree": 0, "too_close_to_tell": 4}, "mean_difference": -0.154, "mean_absolute_difference_as_percent_of_the_mean_size": 5.4, "mean_absolute_difference_in_changes_between_members_as_percent_of_their_mean_size": 1.0}, "r²SCAN+rVV10 against HSE06": {"on_each_member's_sign": {"agree": 2, "disagree": 0}, "on_each_pair's_order": {"agree": 1, "disagree": 0}, "mean_difference": -0.23, "mean_absolute_difference_as_percent_of_the_mean_size": 19.3, "mean_absolute_difference_in_changes_between_members_as_percent_of_their_mean_size": 4.1}}}]}